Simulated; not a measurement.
{"material": "amorphous SiO₂/largely crystalline HfO₂ with an oxide layer of 75% Ta and 25% Ba", "family": "dipole layers between amorphous silica and largely crystalline hafnia", "design": {"dopant": "Ta", "codopant": "Ba", "share": 25}, "added_cations_1e14_per_cm2": {"Ba": 1.81, "Ta": 5.44}, "method": "Learned potentials made this structure. NEP89 quenched the two films, and PET-MAD relaxed them, and then, with every mass set to 25 u, melted the middle of the stack at 5000 K, held it at 3200 K for 4.5 ps, cooled it to 1400 K in 9 ps and then to 100 K, and relaxed it. r²SCAN at 500 eV (PAW, Γ point, dipole correction) then relaxed it for up to 12 steps, towards 0.12 eV/Å. Atoms tagged 0 stayed where the potentials put them, and those tagged 2 moved as one body. The undoped stacks' and crystalline oxides' values were calculated beforehand in the DFT code, with the same PAW files. A threshold shift is the vacuum step of a blank, which is the same stack with a layer of HfO₂, less this stack's.", "check_against_measurements": "This method missed its check: for six elements, differences between mean shifts were 0.32 V off, where 0.25 was allowed and predicting no change gives 0.44. That supports a large change's direction, and not its size. The other quantities are unchecked. No measured shift was compared for Ba.", "limits": "There is no silicon channel, gate metal or fixed charge, and the layer was put at the interface by hand. The potentials have no explicit long-range electrostatics. PET-MAD's energies favour large dipoles more than r²SCAN's do, so it probably exaggerates differences between layers. The slab's free faces can set its gap. The melt's height is fixed by an assumed volume for each oxide, which the added thickness mostly repeats.", "note": "This is one small glass. Its step scatters from glass to glass by 0.6 to 1.2 V, depending on the layer, so only the mean of many is a prediction. A state's shares are as the DFT code divides it among the atoms, and another division would give other shares.", "zero_of_the_shifts": "The blank only adds HfO₂ to HfO₂, which should shift nothing, yet its vacuum step lies 0.26 ± 0.05 V from that of the stack with no layer, for an unknown cause. So the zero of these shifts is unsure by about that much, and those from the blank were mostly more negative than the measured ones.", "threshold_shift_of_all_cells_V": {"mean": -0.51, "standard_error": 0.082, "cells": 127, "mean_from_the_stack_with_no_layer": -0.246}, "r2SCAN": {"vacuum_step_hafnia_less_silica_eV": -2.827, "slab_gap_eV": 1.33, "highest_filled_state_shares": {"Si": 0.06, "O": 0.94, "Hf": 0.0, "Ta": 0.0, "Ba": 0.0}, "lowest_empty_state_shares": {"Si": 0.0, "O": 0.38, "Hf": 0.19, "Ta": 0.43, "Ba": 0.0}, "threshold_shift_V": 1.347, "largest_force_left_eV_per_angstrom": 0.097, "dopants": {"Ba": {"effective_coordination_number": 5.46, "oxygen_bond_angstrom": 2.734, "share_of_its_oxygens_on_Si": 0.58, "share_of_its_oxygens_on_Hf": 0.33}, "Ta": {"effective_coordination_number": 4.9, "oxygen_bond_angstrom": 1.935, "share_of_its_oxygens_on_Si": 0.35, "share_of_its_oxygens_on_Hf": 0.46}}, "Si_O_Si_bridges": 42, "oxygens_on_one_Si": 12, "O_O_bonds": 0}, "structure_from_the_learned_potentials": {"cell_angstrom": [10.5, 10.5, 30.0], "elements": "Si O Si O O O O O O Si O O Si O O O Si O O O Si O O O Si O O O O O Si O Si Si Si Si Si Si O O O O O Si Si O O O Si O O Si O Si Si O O Si O Si O O O O Si O O O O O Si O O Hf O O O O O O O O Hf Hf O Hf O O Hf O O O O O O O O O Hf Hf Hf Hf Hf Hf Hf O Hf O O O O O Hf Hf Hf Hf O O O Hf O O O Hf O O O Hf O O O O O Hf Hf O O O O Hf O Hf O O Ta Ta Ta O Ta O O O Ta O O O O O O Ta O O O O O Ba O O Ba", "tags": "0010100110000100011111110000010100001110001101101101011001100100011011102112212211121121212121122212121112211112112122112222112222121221121212211111111111111111111111111", "positions_angstrom": [[4.132, 8.754, 6.033], [2.688, 8.373, 5.331], [6.899, 2.169, 15.265], [7.721, 10.191, 6.394], [5.513, 8.371, 11.244], [3.812, 10.216, 6.64], [1.936, 1.716, 6.151], [4.254, 2.693, 10.322], [2.985, 8.91, 12.085], [5.612, 3.394, 6.744], [0.353, 2.418, 8.241], [10.269, 0.332, 6.747], [8.254, 7.881, 8.568], [9.449, 3.067, 10.371], [8.756, 3.938, 8.003], [3.432, 5.638, 8.451], [9.342, 2.672, 8.834], [2.103, 1.608, 11.017], [1.458, 8.414, 17.042], [6.609, 2.89, 11.048], [2.659, 7.997, 13.364], [5.464, 5.179, 10.412], [8.436, 3.945, 12.649], [1.562, 6.308, 10.208], [0.407, 1.832, 6.702], [3.043, 1.366, 8.42], [9.001, 9.326, 8.551], [4.945, 4.82, 6.321], [0.233, 7.231, 5.652], [8.238, 6.32, 14.978], [9.237, 6.753, 6.091], [3.47, 8.014, 9.711], [8.638, 3.799, 6.376], [2.546, 6.866, 9.076], [3.883, 5.871, 6.896], [1.753, 7.31, 6.178], [1.544, 5.58, 11.629], [7.245, 2.818, 12.505], [4.14, 0.004, 10.382], [9.83, 2.774, 5.875], [2.514, 5.866, 6.001], [5.71, 3.415, 8.349], [0.329, 2.802, 12.601], [1.974, 2.64, 12.281], [7.04, 8.724, 6.175], [6.332, 2.9, 13.888], [1.555, 8.687, 14.357], [8.46, 1.379, 8.356], [5.514, 3.673, 9.995], [0.519, 3.123, 16.307], [4.424, 7.41, 6.921], [8.051, 7.494, 13.895], [5.634, 8.903, 5.37], [7.081, 8.049, 11.371], [9.777, 3.728, 11.777], [9.16, 6.843, 7.714], [8.917, 5.226, 5.663], [3.382, 1.404, 10.005], [7.853, 7.507, 10.065], [3.354, 1.25, 6.852], [6.888, 8.104, 7.696], [10.449, 5.224, 11.833], [7.098, 3.296, 6.079], [4.581, 2.198, 6.34], [8.854, 0.055, 7.506], [2.67, 2.27, 13.646], [8.128, 1.415, 12.654], [1.863, 7.658, 7.798], [7.498, 6.928, 12.502], [4.088, 7.794, 14.094], [4.054, 8.964, 10.849], [8.114, 7.74, 5.428], [9.125, 1.509, 24.615], [6.591, 1.32, 18.483], [7.956, 4.931, 20.972], [6.316, 1.507, 24.665], [9.126, 5.012, 24.613], [8.195, 8.428, 20.96], [1.386, 3.258, 22.853], [3.881, 8.508, 24.616], [8.304, 1.042, 17.343], [10.248, 4.744, 19.86], [1.642, 8.596, 19.042], [10.42, 10.256, 24.242], [10.435, 1.59, 20.948], [3.829, 3.413, 20.45], [3.876, 1.514, 24.611], [2.252, 5.027, 16.962], [7.754, 1.509, 23.142], [5.108, 1.763, 19.977], [3.917, 6.757, 22.656], [7.742, 10.18, 19.179], [9.132, 8.51, 24.616], [6.894, 0.573, 14.803], [5.346, 6.7, 18.945], [3.873, 5.012, 24.617], [6.315, 5.007, 24.666], [3.911, 3.265, 22.656], [6.599, 4.975, 19.26], [5.17, 6.758, 24.242], [6.6, 8.518, 19.161], [2.505, 5.01, 23.14], [9.068, 3.105, 20.47], [9.303, 6.565, 20.577], [4.065, 6.764, 20.628], [6.636, 3.259, 22.852], [10.423, 6.758, 24.237], [7.473, 3.137, 19.1], [4.637, 4.218, 18.457], [7.917, 1.451, 21.03], [0.203, 10.06, 19.389], [9.162, 3.257, 22.658], [0.685, 4.223, 18.084], [1.305, 1.342, 19.542], [7.753, 5.009, 23.142], [4.189, 10.37, 20.406], [9.165, 10.257, 22.658], [1.067, 5.009, 24.663], [2.229, 3.118, 19.014], [9.122, 10.332, 20.6], [1.066, 1.508, 24.669], [6.322, 8.51, 24.667], [6.64, 10.258, 22.85], [5.166, 3.259, 24.24], [6.703, 8.044, 17.03], [9.65, 0.291, 14.865], [6.641, 6.76, 22.855], [5.173, 10.257, 24.24], [1.389, 10.259, 22.854], [3.916, 10.255, 22.659], [7.008, 5.223, 17.219], [9.166, 6.76, 22.656], [7.982, 6.748, 19.002], [2.508, 8.51, 23.142], [2.502, 1.509, 23.143], [2.759, 1.525, 21.026], [2.756, 5.095, 21.016], [1.392, 6.76, 22.848], [0.295, 7.468, 19.868], [10.416, 3.257, 24.242], [2.723, 10.413, 19.005], [7.758, 8.509, 23.143], [1.073, 8.507, 24.665], [5.307, 8.564, 20.716], [5.301, 8.284, 15.533], [8.154, 10.311, 13.626], [9.751, 1.653, 16.445], [0.754, 0.372, 16.659], [3.824, 5.742, 17.658], [2.767, 8.528, 20.903], [2.868, 6.85, 18.881], [9.381, 8.26, 16.555], [8.247, 6.564, 16.945], [6.889, 8.599, 14.368], [2.329, 4.192, 11.78], [5.259, 4.921, 20.791], [9.849, 5.559, 17.181], [8.447, 2.725, 15.407], [9.324, 8.518, 13.884], [0.306, 9.159, 15.761], [4.446, 9.736, 16.012], [5.98, 2.144, 16.617], [1.956, 6.569, 12.877], [4.602, 6.602, 16.25], [7.728, 9.439, 11.961], [3.259, 1.613, 15.875], [5.362, 10.106, 18.677], [10.194, 2.415, 18.524], [0.1, 4.935, 14.632]]}, "structure_after_r2SCAN": {"cell_angstrom": [10.5, 10.5, 30.0], "elements": "Si O Si O O O O O O Si O O Si O O O Si O O O Si O O O Si O O O O O Si O Si Si Si Si Si Si O O O O O Si Si O O O Si O O Si O Si Si O O Si O Si O O O O Si O O O O O Si O O Hf O O O O O O O O Hf Hf O Hf O O Hf O O O O O O O O O Hf Hf Hf Hf Hf Hf Hf O Hf O O O O O Hf Hf Hf Hf O O O Hf O O O Hf O O O Hf O O O O O Hf Hf O O O O Hf O Hf O O Ta Ta Ta O Ta O O O Ta O O O O O O Ta O O O O O Ba O O Ba", "tags": "0010100110000100011111110000010100001110001101101101011001100100011011102112212211121121212121122212121112211112112122112222112222121221121212211111111111111111111111111", "positions_angstrom": [[4.132, 8.754, 6.033], [2.688, 8.373, 5.331], [6.642, 1.79, 15.144], [7.721, 10.191, 6.394], [5.452, 8.267, 11.239], [3.812, 10.216, 6.64], [1.936, 1.716, 6.151], [4.23, 2.747, 10.318], [2.984, 8.958, 12.126], [5.612, 3.394, 6.744], [0.353, 2.418, 8.241], [10.269, 0.332, 6.747], [8.254, 7.881, 8.568], [9.417, 3.008, 10.38], [8.756, 3.938, 8.003], [3.432, 5.638, 8.451], [9.342, 2.672, 8.834], [2.116, 1.598, 11.009], [1.242, 7.85, 16.856], [6.598, 2.71, 10.982], [2.552, 7.952, 13.303], [5.624, 5.152, 10.478], [8.357, 3.719, 12.696], [1.502, 6.253, 10.146], [0.407, 1.832, 6.702], [3.043, 1.366, 8.42], [9.001, 9.326, 8.551], [4.945, 4.82, 6.321], [0.233, 7.231, 5.652], [8.181, 5.907, 14.85], [9.237, 6.753, 6.091], [3.392, 8.034, 9.755], [8.638, 3.799, 6.376], [2.546, 6.866, 9.076], [3.883, 5.871, 6.896], [1.753, 7.31, 6.178], [1.412, 5.554, 11.569], [7.168, 2.606, 12.455], [4.161, 0.013, 10.4], [9.83, 2.774, 5.875], [2.514, 5.866, 6.001], [5.71, 3.415, 8.349], [0.283, 2.73, 12.592], [1.927, 2.62, 12.26], [7.04, 8.724, 6.175], [6.181, 2.616, 13.794], [1.495, 8.668, 14.327], [8.46, 1.379, 8.356], [5.552, 3.685, 9.997], [0.295, 2.681, 16.216], [4.424, 7.41, 6.921], [7.992, 7.148, 13.828], [5.634, 8.903, 5.37], [6.977, 7.762, 11.31], [9.691, 3.643, 11.801], [9.16, 6.843, 7.714], [8.917, 5.226, 5.663], [3.409, 1.427, 9.997], [7.834, 7.382, 10.017], [3.354, 1.25, 6.852], [6.888, 8.104, 7.696], [10.333, 5.155, 11.838], [7.098, 3.296, 6.079], [4.581, 2.198, 6.34], [8.854, 0.055, 7.506], [2.581, 2.278, 13.661], [8.036, 1.172, 12.619], [1.863, 7.658, 7.798], [7.408, 6.641, 12.426], [3.952, 7.544, 14.01], [4.035, 8.972, 10.864], [8.114, 7.74, 5.428], [8.83, 0.884, 24.445], [6.309, 0.718, 18.303], [7.676, 4.314, 20.812], [6.021, 0.882, 24.495], [8.83, 4.386, 24.443], [7.904, 7.826, 20.807], [1.091, 2.633, 22.684], [3.586, 7.882, 24.446], [8.035, 0.538, 17.241], [10.003, 4.143, 19.777], [1.383, 7.977, 18.86], [10.125, 9.631, 24.072], [10.157, 0.977, 20.739], [3.569, 2.807, 20.258], [3.581, 0.889, 24.441], [2.056, 4.516, 16.812], [7.458, 0.883, 22.972], [4.817, 1.171, 19.825], [3.622, 6.132, 22.486], [7.505, 9.576, 19.006], [8.836, 7.884, 24.446], [6.646, 0.218, 14.597], [5.096, 6.118, 18.784], [3.578, 4.386, 24.447], [6.02, 4.382, 24.496], [3.616, 2.64, 22.486], [6.363, 4.384, 19.06], [4.875, 6.133, 24.072], [6.376, 7.91, 19.076], [2.209, 4.384, 22.97], [8.79, 2.497, 20.294], [9.062, 5.931, 20.42], [3.797, 6.155, 20.464], [6.341, 2.633, 22.683], [10.128, 6.133, 24.068], [7.182, 2.53, 18.953], [4.407, 3.657, 18.252], [7.642, 0.84, 20.87], [-0.041, 9.425, 19.272], [8.867, 2.632, 22.489], [0.5, 3.714, 17.988], [1.032, 0.718, 19.323], [7.458, 4.383, 22.972], [3.904, 9.756, 20.252], [8.87, 9.632, 22.488], [0.771, 4.384, 24.493], [2.003, 2.494, 18.819], [8.855, 9.72, 20.433], [0.77, 0.882, 24.499], [6.027, 7.884, 24.498], [6.344, 9.632, 22.68], [4.87, 2.633, 24.07], [6.544, 7.476, 16.958], [9.499, -0.054, 14.814], [6.346, 6.134, 22.685], [4.878, 9.631, 24.07], [1.094, 9.634, 22.684], [3.62, 9.63, 22.489], [6.832, 4.678, 17.044], [8.87, 6.134, 22.486], [7.744, 6.148, 18.883], [2.213, 7.884, 22.972], [2.207, 0.884, 22.973], [2.454, 0.896, 20.847], [2.474, 4.476, 20.845], [1.097, 6.135, 22.678], [0.046, 6.86, 19.731], [10.121, 2.632, 24.072], [2.47, 9.786, 18.828], [7.462, 7.883, 22.973], [0.777, 7.882, 24.495], [5.03, 7.93, 20.6], [5.2, 7.856, 15.434], [8.031, 10.047, 13.529], [9.486, 1.246, 16.392], [0.477, -0.097, 16.716], [3.663, 5.225, 17.465], [2.485, 7.915, 20.743], [2.628, 6.254, 18.714], [9.176, 7.8, 16.51], [8.077, 6.046, 16.795], [6.826, 8.217, 14.358], [2.232, 4.194, 11.814], [4.99, 4.319, 20.601], [9.696, 5.09, 17.122], [8.183, 2.297, 15.4], [9.288, 8.152, 13.883], [0.063, 8.758, 15.679], [4.448, 9.325, 16.013], [5.702, 1.653, 16.48], [1.789, 6.587, 12.788], [4.396, 6.161, 16.079], [7.693, 9.126, 11.94], [2.996, 1.046, 15.694], [5.12, 9.495, 18.602], [9.916, 1.929, 18.396], [0.403, 4.704, 14.643]]}, "run_times": ["melt and quench of 2 cells with the learned potential PET-MAD, 64 runs (169 atoms): 2,035 to 5,130 s each on 4 vCPUs (AMD EPYC, Intel Xeon).", "r²SCAN relaxation, 128 runs (169 atoms): 124 to 1,449 s each on 16 vCPUs (AMD EPYC, Intel Xeon).", "HSE06 single point, 4 runs (169 atoms): 440 to 736 s each on 16 vCPUs (AMD EPYC, Intel Xeon)."]}